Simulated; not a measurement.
{"formula": "SrMnO2I", "space_group": "Cmcm", "property": "magnetic ground state among collinear orders", "method": {"name": "r²SCAN+U (U = 1.7 eV on Mn)", "program": "dft", "known_error": "On oxides and halides with a U in our tests, it told rightly whether a magnet has a net moment or is an antiferromagnet in 158 of 184, missed measured ordered moments by 0.3 μB on average, and gave an order to 10 of 11 that really have none. Its competing phases and elements may have used any of our builds. Put on one zero, their energies agreed within 0.13 meV per atom in nine of ten, but about one magnetic run in fifty ended in another state."}, "notes": ["The moments are spins alone, and a site's is that within a sphere whose radius is about 0.4 of its atom's shortest bond.", "The values with spin–orbit coupling rest on a further run, with no atom moved and the spins started along c. All the others leave it out.", "In our tests on oxides, the gap in r²SCAN with a U missed measured ones by 0.5 eV on average, and was about as often too wide as too narrow.", "With spin–orbit coupling a gap in r²SCAN+U is usually too narrow, so it needn't be nearer the real one than the gap without."], "caution": "Some of these results are doubtful; see the notes after them.", "values": {"magnetic_order": "antiferromagnetic", "kind_of_order_is_decided_in_this_method": true, "net_moment_μB_per_formula_unit": 0.0, "site_moments_μB": {"Mn": [3.24, -3.24]}, "with_spin_orbit": {"sizes_of_spin_moments_μB": {"Mn": 3.24}}, "without_it_on_the_same_k_points": {"sizes_of_spin_moments_μB": {"Mn": 3.24}}, "list_of_orders": [{"order": "the ground state's order (spins opposed in all of the Mn–Mn pairs at 2.79 Å, all at 5.87 Å and half at 7.24 Å)", "energy_meV_per_magnetic_atom": -40}, {"order": "spins opposed in all of the Mn–Mn pairs at 2.79 Å, none at 5.87 Å and all at 7.24 Å", "energy_meV_per_magnetic_atom": -39}, {"order": "spins opposed in all of the Mn–Mn pairs at 2.79 Å, none at 5.87 Å and none at 7.24 Å", "energy_meV_per_magnetic_atom": -39}, {"order": "spins opposed in half of the Mn–Mn pairs at 2.79 Å, all at 5.87 Å and half at 7.24 Å", "energy_meV_per_magnetic_atom": -22}, {"order": "parallel spins", "energy_meV_per_magnetic_atom": 0}]}, "structure": {"cell": {"a": 5.884, "b": 13.241, "c": 5.535}, "sites": [["Sr", "4c", 0, 0.1024, 0.25], ["Mn", "4c", 0, 0.4927, 0.25], ["O", "8e", 0.28, 0, 0], ["I", "4c", 0, 0.7433, 0.25]], "relaxed_in": "r²SCAN+U (U = 1.7 eV on Mn)", "starting_structure": "a calculated one from the Alexandria database"}, "ground_state": {"method": "r²SCAN+U", "program": "dft", "energy_above_hull_meV_per_atom": 0}, "notes_on_the_results": {"notes": ["By their coarse meshes of k-points, the list's energies can be several meV off.", "Spins are opposed in all of the Mn–Mn pairs at 2.77 Å. The spins form alternating (112) layers, 2.5 Å apart.", "This is the lowest state found from nine collinear starts. The list's distances and energies, per Mn, are from rougher runs with fewer k-points, on the structure relaxed from parallel spins. With the two compared states relaxed and with the full k-points, this state lies 41 meV per Mn below parallel spins. The list leaves out further states, from −22 up.", "The electrons with a U may settle in several states, and this is the lowest that a search found in this cell."]}}